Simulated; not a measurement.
{"formula": "Mg7Al22O40", "space_group": "Cm", "property": "dielectric response", "method": {"name": "r²SCAN perturbation theory, at 0 K", "program": "dft", "known_error": "In our tests against measurements, in r²SCAN, electronic permittivities of main-group and closed-shell compounds were typically 4% too high (65 crystals), and static ones under 20 were 4% off (85, mostly measured at room temperature)."}, "notes": ["The indices and the reflectance, at normal incidence, hold well below the gap and above the vibrations, and the polarisability is by Clausius and Mossotti's relation. A single permittivity is a mean over directions, and the single index and the reflectance follow from the mean electronic permittivity. The principal indices are listed lowest first, and the birefringence is their spread.", "Tensors have x along a and y in the plane of a and b, and a Born tensor is that of the atom at its site's listed position, with a row for each direction of the field. An element's sites are numbered in the structure's order.", "The listed frequencies are harmonic, at Γ and transverse, with each degenerate set given once. Stability away from Γ wasn't calculated.", "The static permittivity is for a cell that keeps its shape, so it leaves out any part from a piezoelectric strain.", "The remaining notes are on the crystal's structure and ground state.", "The gap in r²SCAN is typically 20 to 30% too narrow, by our tests."], "structure": {"cell": {"a": 9.82, "b": 5.678, "c": 23.395, "beta": 98.23}, "sites": [["Mg", "2a", 0, 0, 0], ["Mg", "2a", 0.0557, 0, 0.1555], ["Mg", "2a", 0.1253, 0, 0.8774], ["Mg", "2a", 0.2491, 0, 0.7523], ["Mg", "2a", 0.4055, 0, 0.2057], ["Mg", "2a", 0.6557, 0, 0.9549], ["Mg", "2a", 0.7177, 0, 0.6749], ["Al", "2a", 0.1438, 0, 0.3868], ["Al", "2a", 0.1829, 0, 0.5999], ["Al", "2a", 0.3281, 0, 0.9783], ["Al", "2a", 0.4617, 0, 0.3589], ["Al", "2a", 0.5039, 0, 0.5732], ["Al", "2a", 0.5293, 0, 0.08], ["Al", "2a", 0.5886, 0, 0.7994], ["Al", "2a", 0.7308, 0, 0.1802], ["Al", "2a", 0.8008, 0, 0.4087], ["Al", "2a", 0.853, 0, 0.5509], ["Al", "2a", 0.918, 0, 0.774], ["Al", "2a", 0.9313, 0, 0.2822], ["Al", "4b", 0.0751, 0.2511, 0.4801], ["Al", "4b", 0.1819, 0.2521, 0.2818], ["Al", "4b", 0.2797, 0.249, 0.0797], ["Al", "4b", 0.3724, 0.2452, 0.8781], ["Al", "4b", 0.4668, 0.2542, 0.6763], ["O", "2a", 0.0531, 0, 0.7219], ["O", "2a", 0.0862, 0, 0.242], ["O", "2a", 0.1587, 0, 0.5241], ["O", "2a", 0.196, 0, 0.0334], ["O", "2a", 0.2739, 0, 0.3307], ["O", "2a", 0.2851, 0, 0.835], ["O", "2a", 0.3772, 0, 0.1233], ["O", "2a", 0.3719, 0, 0.6268], ["O", "2a", 0.4621, 0, 0.9262], ["O", "2a", 0.4906, 0, 0.4329], ["O", "2a", 0.5584, 0, 0.7213], ["O", "2a", 0.6011, 0, 0.2359], ["O", "2a", 0.6645, 0, 0.5272], ["O", "2a", 0.6827, 0, 0.0396], ["O", "2a", 0.7746, 0, 0.8254], ["O", "2a", 0.7809, 0, 0.3285], ["O", "2a", 0.862, 0, 0.1298], ["O", "2a", 0.8755, 0, 0.6279], ["O", "2a", 0.9608, 0, 0.9163], ["O", "2a", 0.9872, 0, 0.4287], ["O", "4b", 0.0106, 0.2405, 0.8244], ["O", "4b", 0.0349, 0.2359, 0.3286], ["O", "4b", 0.1037, 0.2604, 0.626], ["O", "4b", 0.1392, 0.2774, 0.1298], ["O", "4b", 0.2119, 0.2508, 0.4273], ["O", "4b", 0.2424, 0.2292, 0.9293], ["O", "4b", 0.3236, 0.2777, 0.2362], ["O", "4b", 0.3335, 0.2712, 0.7236], ["O", "4b", 0.4231, 0.2243, 0.034], ["O", "4b", 0.4352, 0.248, 0.5275]], "relaxed_in": "r²SCAN", "starting_structure": "a calculated one from the Materials Project"}, "values": {"static_permittivity": 8.4, "electronic_permittivity": 2.95, "ionic_permittivity": 5.46, "refractive_index": 1.72, "principal_refractive_indices": [1.713, 1.718, 1.719], "birefringence": 0.006, "reflectance_below_the_gap": 0.07, "electronic_polarisability_Å3_per_formula_unit": 60.7, "static_permittivity_tensor": [[8.29, 0, -0.08], [0, 8.47, 0], [-0.08, 0, 8.45]], "electronic_permittivity_tensor": [[2.94, 0, -0.01], [0, 2.95, 0], [-0.01, 0, 2.95]], "born_charges_e": [{"site": "Mg1", "mean": 2.07, "tensor": [[2.08, 0, 0.05], [0, 2.06, 0], [0.03, 0, 2.08]]}, {"site": "Mg2", "mean": 2.04, "tensor": [[2.01, 0, 0], [0, 2.01, 0], [0, 0, 2.08]]}, {"site": "Mg3", "mean": 1.91, "tensor": [[2.11, 0, 0.15], [0, 1.8, 0], [0.2, 0, 1.83]]}, {"site": "Mg4", "mean": 2.02, "tensor": [[2.08, 0, 0.04], [0, 1.98, 0], [0.04, 0, 1.99]]}, {"site": "Mg5", "mean": 2.06, "tensor": [[2.04, 0, 0], [0, 2.04, 0], [0.01, 0, 2.09]]}, {"site": "Mg6", "mean": 2.0, "tensor": [[2.02, 0, -0.01], [0, 1.93, 0], [0.01, 0, 2.04]]}, {"site": "Mg7", "mean": 1.92, "tensor": [[2.11, 0, 0.09], [0, 1.8, 0], [0.06, 0, 1.85]]}, {"site": "Al1", "mean": 2.92, "tensor": [[2.78, 0, -0.09], [0, 3.06, 0], [-0.11, 0, 2.93]]}, {"site": "Al2", "mean": 2.83, "tensor": [[3.01, 0, 0.12], [0, 2.78, 0], [0.1, 0, 2.71]]}, {"site": "Al3", "mean": 2.81, "tensor": [[2.47, 0, -0.04], [0, 2.61, 0], [-0.05, 0, 3.36]]}, {"site": "Al4", "mean": 2.84, "tensor": [[2.96, 0, 0.14], [0, 2.89, 0], [0.09, 0, 2.67]]}, {"site": "Al5", "mean": 2.95, "tensor": [[2.73, 0, -0.13], [0, 3.17, 0], [-0.14, 0, 2.95]]}, {"site": "Al6", "mean": 2.81, "tensor": [[3.24, 0, 0.26], [0, 2.52, 0], [0.28, 0, 2.66]]}, {"site": "Al7", "mean": 2.83, "tensor": [[2.95, 0, 0.06], [0, 2.76, 0], [0.07, 0, 2.78]]}, {"site": "Al8", "mean": 2.8, "tensor": [[2.5, 0, -0.01], [0, 2.51, 0], [-0.01, 0, 3.39]]}, {"site": "Al9", "mean": 2.82, "tensor": [[3.03, 0, 0.02], [0, 2.67, 0], [0.07, 0, 2.75]]}, {"site": "Al10", "mean": 2.78, "tensor": [[3.02, 0, 0.06], [0, 2.65, 0], [0.08, 0, 2.68]]}, {"site": "Al11", "mean": 2.87, "tensor": [[2.6, 0, -0.08], [0, 2.87, 0], [-0.09, 0, 3.14]]}, {"site": "Al12", "mean": 2.85, "tensor": [[3.19, 0, 0.17], [0, 2.69, 0], [0.18, 0, 2.66]]}, {"site": "Al13", "mean": 2.94, "tensor": [[2.66, 0.07, -0.17], [0.07, 3.07, -0.09], [-0.18, -0.12, 3.09]]}, {"site": "Al14", "mean": 2.84, "tensor": [[2.78, 0.21, -0.11], [0.21, 3.04, -0.15], [-0.1, -0.14, 2.68]]}, {"site": "Al15", "mean": 2.81, "tensor": [[2.7, -0.31, -0.14], [-0.31, 3.06, 0.23], [-0.14, 0.24, 2.67]]}, {"site": "Al16", "mean": 2.86, "tensor": [[2.65, 0.11, -0.16], [0.11, 3.06, -0.13], [-0.2, -0.19, 2.85]]}, {"site": "Al17", "mean": 2.86, "tensor": [[2.65, -0.11, -0.13], [-0.1, 3.06, 0.04], [-0.1, -0.01, 2.89]]}, {"site": "O1", "mean": -1.91, "tensor": [[-1.9, 0, 0.02], [0, -1.92, 0], [-0.01, 0, -1.92]]}, {"site": "O2", "mean": -1.91, "tensor": [[-1.91, 0, 0], [0, -1.93, 0], [0.01, 0, -1.89]]}, {"site": "O3", "mean": -1.86, "tensor": [[-1.49, 0, -0.2], [0, -1.95, 0], [-0.19, 0, -2.14]]}, {"site": "O4", "mean": -1.92, "tensor": [[-1.91, 0, 0.01], [0, -1.91, 0], [-0.01, 0, -1.93]]}, {"site": "O5", "mean": -1.99, "tensor": [[-2.24, 0, -0.13], [0, -1.9, 0], [-0.13, 0, -1.82]]}, {"site": "O6", "mean": -1.87, "tensor": [[-1.73, 0, -0.08], [0, -1.97, 0], [-0.06, 0, -1.92]]}, {"site": "O7", "mean": -1.92, "tensor": [[-1.92, 0, 0], [0, -1.92, 0], [0, 0, -1.93]]}, {"site": "O8", "mean": -2.0, "tensor": [[-2.24, 0, -0.13], [0, -1.91, 0], [-0.15, 0, -1.85]]}, {"site": "O9", "mean": -1.93, "tensor": [[-1.91, 0, 0], [0, -1.88, 0], [0, 0, -1.99]]}, {"site": "O10", "mean": -1.86, "tensor": [[-1.51, 0, -0.25], [0, -1.97, 0], [-0.22, 0, -2.09]]}, {"site": "O11", "mean": -1.94, "tensor": [[-1.67, 0, -0.12], [0, -1.92, 0], [-0.1, 0, -2.23]]}, {"site": "O12", "mean": -1.91, "tensor": [[-1.89, 0, 0.04], [0, -1.87, 0], [0, 0, -1.96]]}, {"site": "O13", "mean": -2.0, "tensor": [[-2.26, 0, -0.12], [0, -1.86, 0], [-0.1, 0, -1.87]]}, {"site": "O14", "mean": -1.9, "tensor": [[-1.9, 0, 0.01], [0, -1.9, 0], [0, 0, -1.92]]}, {"site": "O15", "mean": -2.01, "tensor": [[-2.26, 0, -0.16], [0, -1.86, 0], [-0.13, 0, -1.92]]}, {"site": "O16", "mean": -1.96, "tensor": [[-1.84, 0, 0.05], [0, -1.82, 0], [0.02, 0, -2.23]]}, {"site": "O17", "mean": -1.91, "tensor": [[-1.88, 0, -0.01], [0, -1.91, 0], [0, 0, -1.94]]}, {"site": "O18", "mean": -1.92, "tensor": [[-1.67, 0, -0.07], [0, -1.87, 0], [-0.07, 0, -2.22]]}, {"site": "O19", "mean": -1.89, "tensor": [[-1.75, 0, -0.09], [0, -2.04, 0], [-0.07, 0, -1.89]]}, {"site": "O20", "mean": -1.99, "tensor": [[-2.21, 0, -0.11], [0, -1.85, 0], [-0.07, 0, -1.9]]}, {"site": "O21", "mean": -1.95, "tensor": [[-1.9, -0.24, 0.16], [-0.23, -2.06, 0.01], [0.13, -0.02, -1.88]]}, {"site": "O22", "mean": -1.97, "tensor": [[-1.96, 0.12, 0.06], [0.13, -2.11, -0.17], [0.04, -0.12, -1.85]]}, {"site": "O23", "mean": -1.93, "tensor": [[-1.91, 0.21, 0.14], [0.22, -2.05, -0.04], [0.11, -0.02, -1.84]]}, {"site": "O24", "mean": -1.91, "tensor": [[-1.9, 0.02, 0.01], [0.01, -1.89, 0.01], [0, 0, -1.94]]}, {"site": "O25", "mean": -1.87, "tensor": [[-1.89, -0.34, 0.24], [-0.29, -1.99, -0.12], [0.23, -0.13, -1.73]]}, {"site": "O26", "mean": -1.88, "tensor": [[-1.83, 0.1, 0.1], [0.09, -1.87, 0.1], [0.1, 0.09, -1.95]]}, {"site": "O27", "mean": -1.91, "tensor": [[-1.89, 0.01, -0.01], [0.01, -1.89, 0.03], [0, -0.01, -1.95]]}, {"site": "O28", "mean": -1.86, "tensor": [[-1.84, -0.08, 0.08], [-0.07, -1.87, -0.09], [0.09, -0.07, -1.88]]}, {"site": "O29", "mean": -1.91, "tensor": [[-1.9, 0, -0.01], [0, -1.9, 0], [0, 0.01, -1.94]]}, {"site": "O30", "mean": -1.87, "tensor": [[-1.86, 0.33, 0.22], [0.3, -1.99, 0.11], [0.24, 0.12, -1.76]]}], "infrared_active_frequencies_cm-1": [70, 72, 75, 76, 128, 130, 145, 147, 149, 155, 195, 199, 204, 222, 228, 231, 240, 240, 245, 246, 251, 256, 256, 259, 271, 272, 282, 288, 289, 291, 298, 298, 299, 302, 304, 306, 307, 310, 310, 313, 314, 315, 319, 320, 321, 322, 325, 327, 330, 333, 333, 340, 340, 344, 344, 349, 350, 351, 351, 355, 356, 362, 366, 366, 370, 372, 374, 378, 383, 386, 388, 389, 395, 397, 401, 403, 405, 410, 410, 411, 411, 413, 415, 420, 422, 424, 428, 431, 432, 439, 441, 448, 448, 450, 453, 457, 459, 468, 471, 472, 480, 482, 484, 486, 489, 493, 494, 495, 498, 500, 502, 505, 508, 510, 512, 514, 517, 517, 527, 530, 532, 536, 537, 540, 547, 548, 550, 552, 554, 560, 565, 569, 572, 573, 576, 582, 583, 583, 587, 591, 592, 592, 596, 596, 599, 606, 608, 610, 612, 613, 613, 617, 618, 620, 621, 622, 627, 628, 629, 630, 639, 640, 640, 646, 648, 652, 654, 658, 659, 661, 666, 669, 670, 672, 676, 677, 680, 682, 684, 691, 692, 708, 709, 713, 717, 724, 729, 741, 746, 749, 768, 772, 787, 788, 793, 797, 802, 802, 820, 837, 841, 856, 889, 913], "permittivity_that_each_adds": [0.0, 0.0, 0.0, 0.0, 0.0, 0.0, 0.0, 0.01, 0.01, 0.01, 0.0, 0.0, 0.02, 0.03, 0.01, 0.0, 0.0, 0.06, 0.0, 0.01, 0.0, 0.01, 0.01, 0.0, 0.02, 0.0, 0.0, 0.0, 0.02, 0.04, 0.02, 0.0, 0.01, 0.0, 0.11, 0.01, 0.02, 0.0, 0.02, 0.02, 0.0, 0.0, 0.0, 0.11, 0.0, 0.07, 0.02, 0.0, 0.0, 0.04, 0.07, 0.0, 0.0, 0.03, 0.0, 0.0, 0.02, 0.01, 0.0, 0.01, 0.02, 0.0, 0.0, 0.0, 0.0, 0.04, 0.02, 0.0, 0.0, 0.02, 0.01, 0.01, 0.02, 0.03, 0.05, 0.01, 0.01, 0.07, 0.08, 0.02, 0.03, 0.02, 0.04, 0.14, 0.01, 0.02, 0.04, 0.0, 0.01, 0.01, 0.01, 0.0, 0.02, 0.12, 0.14, 0.26, 0.03, 0.03, 0.08, 0.46, 0.16, 0.1, 0.01, 0.06, 0.07, 0.01, 0.08, 0.06, 0.05, 0.07, 0.35, 0.0, 0.15, 0.1, 0.15, 0.05, 0.06, 0.02, 0.02, 0.02, 0.01, 0.0, 0.01, 0.05, 0.02, 0.0, 0.05, 0.05, 0.01, 0.02, 0.01, 0.01, 0.0, 0.01, 0.03, 0.0, 0.01, 0.0, 0.03, 0.01, 0.0, 0.0, 0.02, 0.0, 0.0, 0.0, 0.01, 0.01, 0.0, 0.0, 0.01, 0.0, 0.0, 0.02, 0.03, 0.04, 0.0, 0.02, 0.01, 0.02, 0.01, 0.01, 0.0, 0.0, 0.0, 0.04, 0.02, 0.0, 0.02, 0.01, 0.01, 0.05, 0.01, 0.01, 0.04, 0.01, 0.01, 0.02, 0.02, 0.04, 0.04, 0.0, 0.0, 0.01, 0.0, 0.0, 0.08, 0.03, 0.01, 0.01, 0.0, 0.0, 0.0, 0.0, 0.0, 0.0, 0.03, 0.0, 0.0, 0.0, 0.0, 0.0, 0.0, 0.0], "other_optical_frequencies_cm-1": [], "highest_polar_longitudinal_frequency_cm-1": 924}, "measured": ["Measured on Mg0.7Al2.2O4 (alloy, spinel, Fd-3m): static permittivity 7.7 (ceramic, at microwave frequency)."], "ground_state": {"method": "r²SCAN", "program": "dft", "energy_above_hull_meV_per_atom": 41, "magnetic_order": "none"}, "notes_on_the_results": {"notes": ["Of the 5.46 that the ions add to the mean permittivity, 0.46 comes from the vibration at 472 cm⁻¹ (kinetic energy 63% O, 24% Al and 13% Mg). The lowest vibration that adds 0.1 or more is at 304 cm⁻¹ (45% Mg, 29% O and 26% Al), and adds 0.11. The polar vibrations' mean frequency, weighted by what each adds and taken over inverse squares, is 441 cm⁻¹. That leaves out those under 228 cm⁻¹, which together add only 0.09.", "The lowest optical vibration's kinetic energy is 44% O, 42% Al and 14% Mg, and the highest one's 63% O and 36% Al."]}, "run_times": {"this_property": ["r²SCAN DFPT Γ-point phonons, permittivity and Born charges with their ground state (69 atoms, 16 k-points, further k-points of its own for the field's response): 6.7 min on 16 vCPUs (AMD EPYC)."]}}